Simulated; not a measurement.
{"formula": "BiSbO4", "space_group": "C2/c", "property": "point defect", "of": {"defect": "Pb on Bi's site"}, "method": {"name": "HSE06 supercell at one k-point, with the atoms held where r²SCAN left them after a search in PBEsol, and corrected for its size", "program": "VASP 6.6.1, with our DFT code for the band gap and the permittivities, and pydefect 0.10.1 for the correction", "known_error": "Only two deep acceptors' levels were checked, which were 0.06 and 0.13 eV deeper than measured."}, "notes": ["Charges from +1 to −1 were calculated, in a supercell of 60 atoms whose images lie 9.5 Å apart. There, at one mean-value k-point, away from Γ, VASP relaxed nine defect structures with PBEsol, and then, with r²SCAN, the best at each charge that the defect held. A relaxation stops, often at its first step in the second functional, once it is predicted to gain under 4 meV more in the first or 8 meV in the second, and that gain is counted. One that runs out of steps may have up to 50 meV left. The size correction (after Kumagai and Oba) uses a static permittivity of 15 to 25 by axis.", "Spin–orbit coupling is left out, and could move a level in the 6p shell of Pb by half an eV or more, though hardly one in its 6s shell.", "Only the nearest neighbours are listed, so longer bonds may be left out.", "In such a compound of Bi, HSE06's gap may be too wide as well as too narrow, and the levels' depths err with it.", "The remaining notes are on the crystal's structure and ground state.", "With spin–orbit coupling a gap in r²SCAN is usually too narrow, so it needn't be nearer the real one than the gap without."], "caution": "Some of these results are doubtful; see the notes after them.", "values": {"host_band_gap_eV": 4.29, "stable_charges": [1, 0, -1], "transition_levels": [{"charges": "+1/0", "above_valence_band_eV": 0.74, "below_conduction_band_eV": 3.55}, {"charges": "0/-1", "above_valence_band_eV": 1.2, "below_conduction_band_eV": 3.09}]}, "structure": {"cell": {"a": 12.056, "b": 4.917, "c": 5.507, "beta": 104.96}, "sites": [["Bi", "4e", 0, 0.2379, 0.25], ["Sb", "4c", 0.25, 0.25, 0], ["O", "8f", 0.0963, 0.0921, 0.9614], ["O", "8f", 0.1879, 0.4599, 0.6828]], "relaxed_in": "r²SCAN", "starting_structure": "a measured one from the Crystallography Open Database"}, "ground_state": {"method": "r²SCAN", "program": "our DFT code", "energy_above_hull_meV_per_atom": 0, "magnetic_order": "none"}, "notes_on_the_results": {"notes": ["VASP then ran HSE06 on four of the defect's structures and on the perfect cell, with the atoms held. Those are the states that were stable in r²SCAN or might become so, and the hybrid hasn't tested any other charge. The valence-band top is the perfect cell's highest level, moved by r²SCAN's step from its k-point to the true top, and the gap of 4.3 eV is HSE06's by our DFT code. These values leave out spin–orbit coupling, which narrows the ground state's gap by 0.19 eV.", "As the Fermi level rises through the gap, the defect's charge goes from +1 to 0, then −1. (+1/0) lies 0.74 eV above the valence-band top and 3.55 eV below the conduction-band bottom. (0/−1) lies 1.20 eV above the valence-band top and 3.09 eV below the conduction-band bottom.", "Counting from the valence-band top, the study from r²SCAN's energies, in the same gap, has (+1/0) at 0.94 eV; (0/−1) at 1.36 eV.", "At a charge of −1, it has 4 O at 2.30 to 2.40 Å, where Bi had 4 O at 2.15 to 2.31 Å. At a charge of 0, with one unpaired electron and 35% of the atoms' spin on one Pb, it has 4 O at 2.20 to 2.32 Å, where Bi had 4 O at 2.15 to 2.31 Å. At a charge of +1, it has 5 O at 2.15 to 2.61 Å, where Bi had 4 O at 2.15 to 2.31 Å.", "At a charge of +1, HSE06 leaves a force of 0.8 eV/Å, net of any in the perfect cell, on an atom, so that state might gain up to some tenths of an eV by relaxing.", "The remaining notes are on the crystal's structure and ground state.", "Without spin–orbit coupling, a wide gap in r²SCAN of an oxide of Bi is typically within about 10% of the measured edge of absorption."]}, "run_times": {"this_property": ["Our DFT code, r²SCAN single point (12 atoms, 60 k-points): 7 s on 4 vCPUs (AMD EPYC).", "Our DFT code, HSE06 single point with band energies (12 atoms, 48 k-points, bands at 1 k-point): 37 s on 16 vCPUs (AMD EPYC).", "Our DFT code, r²SCAN single point with band energies (12 atoms, 120 k-points, bands at 4 k-points): 11 s on 4 vCPUs (AMD EPYC).", "Our DFT code, r²SCAN DFPT Γ-point phonons, permittivity and Born charges with their ground state (12 atoms, 60 k-points, further k-points of its own for the field's response): 15 s on 16 vCPUs (AMD EPYC).", "pydefect, finite-size charge corrections, 17 runs: 2 to 3 s each on 4 vCPUs (AMD EPYC), summing to 40 s.", "Its runs, timed or not, include those on the perfect crystal, and the semilocal search for the defect's structures."]}}